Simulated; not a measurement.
{"material": "amorphous Ga₁₅Sb₁₀Te₇₅", "family": "chalcogenide glasses", "design": {"Ge": 0, "As": 0, "Sb": 10, "Si": 0, "Ga": 15, "chalcogens": {"Te": 100}}, "nominal_atomic_percent": {"Ga": 15, "Sb": 10, "Te": 75.0}, "method": "One small cell of this glass, which a learned potential quenched from the melt. r²SCAN-D3 in the DFT code relaxed the atoms without spin, in a cell whose volume the potential had set, and HSE06 was run on the result. A gap lies between a cell's highest filled and lowest empty levels at Γ. The gap without tail states leaves about four orbitals per hundred atoms out of each band. The formation energy is from the elements' crystals, with no correction. The quench is many orders of magnitude faster than any real melt's, and the glass has no hydrogen or pores, so a deposited film may be denser or lighter. This composition may crystallise or unmix when it is really melted. In tests r²SCAN-D3 lowered the potential's resting cells by 20 to 75 meV/atom, so the potential's structures are approximate. No glass with Sb and without Ge was compared with measurements. In such selenides this potential has given Sb four Se at 2.72 Å, where measured Ge–Ga–Sb–Se glasses have three at 2.58 Å, so this network may be its artefact.", "check_against_measurements": "None of these values has been checked against measurements.", "atoms_in_the_cell": {"Ga": 12, "Sb": 8, "Te": 60}, "shows_crystalline_order": false, "formation_energy_ev_per_atom": -0.069, "r2scan_gap_ev": 0.309, "r2scan_gap_without_tail_states_ev": 0.886, "hse06_gap_ev": 0.466, "hse06_gap_without_tail_states_ev": 1.185, "relaxation": {"converged": true, "steps": 17, "energy_change_ev": -3.12, "largest_force_left_ev_per_angstrom": 0.052}, "structure_from_the_learned_potential": {"cubic_cell_side_angstrom": 14.059, "positions_angstrom": {"Ga": [[7.584, 4.032, 9.837], [8.793, 6.184, 7.149], [3.934, 10.037, 0.841], [5.523, 10.37, 3.53], [12.248, 10.265, 11.843], [9.405, 1.121, 4.172], [2.662, 13.108, 3.0], [6.467, 9.504, 6.942], [3.741, 6.343, 14.005], [11.671, 2.931, 1.552], [7.555, 7.856, 0.78], [0.16, 8.853, 9.715]], "Sb": [[14.005, 13.594, 10.096], [9.15, 0.15, 0.32], [0.756, 4.268, 12.602], [5.316, 6.814, 4.264], [1.419, 1.515, 13.415], [3.708, 3.354, 2.376], [10.776, 9.473, 8.392], [6.009, 3.12, 5.962]], "Te": [[9.909, 4.517, 8.776], [0.745, 10.791, 11.481], [10.75, 7.518, 5.903], [11.514, 6.733, 0.131], [2.379, 0.642, 10.919], [7.515, 4.948, 12.339], [12.982, 6.19, 7.025], [4.524, 2.507, 13.49], [12.359, 0.382, 1.559], [7.768, 5.156, 4.898], [13.006, 4.392, 3.245], [0.755, 7.172, 5.129], [6.608, 10.349, 1.069], [11.944, 7.85, 10.743], [2.346, 1.458, 6.463], [6.403, 12.411, 11.909], [8.913, 11.393, 12.807], [5.859, 1.671, 3.231], [3.393, 4.705, 5.016], [3.56, 8.614, 12.819], [2.776, 12.361, 0.508], [3.676, 4.675, 11.859], [7.976, 7.631, 12.264], [0.804, 11.857, 4.397], [4.552, 1.253, 8.183], [6.251, 13.999, 0.166], [1.992, 6.992, 9.6], [3.288, 8.967, 3.163], [9.664, 1.373, 11.687], [10.596, 11.852, 10.428], [8.538, 12.894, 3.106], [7.313, 1.411, 10.226], [11.665, 4.107, 13.207], [10.807, 11.206, 3.492], [0.299, 4.146, 9.644], [0.113, 9.82, 1.41], [4.415, 12.461, 8.909], [9.754, 11.425, 6.224], [7.577, 9.102, 4.607], [9.643, 7.016, 2.13], [9.094, 2.777, 2.116], [13.418, 10.166, 7.621], [12.875, 0.389, 12.691], [1.598, 1.496, 2.872], [8.372, 1.556, 6.524], [1.559, 5.585, 1.186], [4.881, 12.75, 4.373], [6.897, 11.952, 7.79], [11.101, 13.62, 7.467], [7.635, 7.963, 8.686], [3.911, 8.964, 6.657], [5.862, 5.893, 1.527], [12.968, 8.704, 3.658], [11.977, 0.507, 4.76], [12.7, 1.958, 9.013], [11.658, 10.506, 0.327], [3.717, 9.279, 9.39], [12.244, 3.262, 5.639], [1.305, 12.968, 6.9], [5.533, 4.783, 8.404]]}}, "structure_relaxed_by_dft": {"cubic_cell_side_angstrom": 14.059, "positions_angstrom": {"Ga": [[7.348, 4.076, 9.879], [8.787, 6.266, 7.229], [3.724, 9.904, 0.807], [5.603, 10.484, 3.352], [12.278, 10.102, 12.192], [9.277, 1.053, 4.169], [2.44, 12.994, 2.988], [6.578, 9.842, 6.91], [3.684, 6.159, 0.164], [11.204, 3.13, 1.301], [7.506, 7.81, 0.689], [0.168, 8.688, 9.858]], "Sb": [[0.22, 12.876, 10.191], [8.937, 0.224, 0.291], [0.988, 4.343, 12.32], [5.47, 6.819, 4.367], [1.559, 1.616, 13.168], [3.689, 3.182, 2.337], [10.937, 9.494, 8.634], [6.148, 3.094, 6.102]], "Te": [[9.748, 4.675, 9.013], [0.8, 10.536, 11.752], [10.877, 7.658, 6.216], [11.699, 6.698, 0.442], [2.602, 0.222, 11.001], [7.19, 4.772, 12.44], [13.065, 6.152, 7.009], [4.683, 2.275, 13.163], [12.238, 0.708, 1.325], [7.907, 5.174, 4.946], [12.261, 4.746, 3.027], [0.896, 7.36, 5.273], [6.383, 10.244, 0.858], [11.935, 7.773, 10.968], [2.248, 1.665, 5.928], [6.524, 12.369, 11.652], [8.669, 10.789, 12.283], [5.86, 0.908, 3.244], [3.579, 4.441, 4.959], [3.101, 8.334, 12.969], [2.541, 12.253, 0.533], [3.887, 4.741, 11.967], [7.693, 7.512, 12.183], [0.604, 11.725, 4.351], [4.482, 1.493, 8.157], [6.108, 13.692, 0.082], [2.035, 6.929, 9.39], [3.373, 8.978, 3.29], [9.365, 1.448, 11.77], [10.826, 11.859, 10.761], [8.412, 12.74, 3.374], [7.117, 1.463, 10.052], [10.998, 4.398, 13.09], [10.683, 11.299, 4.06], [1.016, 3.656, 9.444], [0.242, 10.105, 1.777], [4.253, 12.718, 8.116], [10.322, 11.877, 6.765], [7.5, 9.107, 4.514], [9.611, 7.343, 2.166], [8.643, 2.543, 2.001], [13.641, 10.187, 7.826], [12.897, 0.71, 11.974], [1.524, 1.427, 3.064], [8.953, 2.09, 6.551], [1.665, 5.056, 1.38], [4.656, 12.746, 4.406], [7.005, 12.41, 7.395], [12.071, 0.016, 7.475], [7.808, 8.298, 8.601], [3.982, 9.424, 6.902], [5.91, 5.843, 1.65], [12.968, 8.256, 3.547], [11.969, 0.557, 4.183], [12.687, 2.345, 9.556], [11.836, 10.795, 0.652], [3.936, 8.908, 9.683], [12.415, 3.154, 5.332], [1.185, 13.253, 6.812], [5.429, 4.847, 8.25]]}}, "run_times": ["a learned potential's quench at 0.5 K/ps in LAMMPS, 4 melts to a run, 4 runs (400 atoms): 6,048 to 6,123 s each on 4 vCPUs (AMD EPYC).", "a learned potential's quench of 6 small cells in LAMMPS (80 atoms): 188 s on 4 vCPUs (AMD EPYC).", "r²SCAN-D3 relaxation, 6 runs (80 atoms): 252 to 566 s each on 16 vCPUs (AMD EPYC, Intel Xeon).", "r²SCAN-D3 single point, 6 runs (80 atoms): 11 to 28 s each on 16 vCPUs (AMD EPYC, Intel Xeon).", "HSE06 single point, 6 runs (80 atoms): 36 to 145 s each on 16 vCPUs (AMD EPYC, Intel Xeon)."]}